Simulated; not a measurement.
{"formula": "Na3NpO4(OH)2·2H2O", "space_group": "P2_1/c", "property": "spin–orbit splittings at the band edges", "method": {"name": "r²SCAN with spin–orbit coupling", "program": "dft", "known_error": "In our tests on 11 semiconductors with no atom heavier than tellurium, r²SCAN's split-off energies were typically 5% under the measured ones (in Carrier and Wei, arXiv:cond-mat/0403409), while its gaps are usually too narrow, and its spin splittings have had only one test against measurement (Sakano et al., arXiv:1205.3005)."}, "notes": ["The bands, and so the gap, were made self-consistent with spin–orbit coupling, with no atom moved.", "The crystal has an inversion, which with time reversal keeps every level twofold, so no band's spins are split.", "Coordinates of k are in the reciprocal axes of the conventional cell.", "The remaining notes are on the crystal's structure and ground state.", "Where empty 5f levels set the gap, that in r²SCAN can be far narrower than a hybrid functional's, and we haven't tested it against measurement.", "With spin–orbit coupling a gap in r²SCAN is usually too narrow, so it needn't be nearer the real one than the gap without."], "structure": {"cell": {"a": 7.804, "b": 7.725, "c": 6.798, "beta": 113}, "sites": [["Na", "2a", 0, 0, 0], ["Na", "4e", 0.3599, 0.1779, 0.9035], ["Np", "2c", 0, 0, 0.5], ["O", "4e", 0.1231, 0.2154, 0.5424], ["O", "4e", 0.158, 0.561, 0.2832], ["O", "4e", 0.2258, 0.5914, 0.8725], ["O", "4e", 0.474, 0.0526, 0.2484], ["H", "4e", 0.2098, 0.7152, 0.8406], ["H", "4e", 0.3807, -0.008, 0.2913], ["H", "4e", 0.4121, 0.5669, 0.1202]], "relaxed_in": "r²SCAN", "starting_structure": "a measured one from the Crystallography Open Database"}, "values": {"r²SCAN_gap_without_the_coupling_eV": 1.72, "r²SCAN_gap_with_the_coupling_eV": 1.44, "valence_top_at": "zone-boundary point k = (0.5, 0, 0)", "conduction_bottom_at": "zone-boundary point k = (0.5, 0, 0)", "valence_spin_splitting_meV": 0, "valence_spin_splitting_coefficient_α_eV_Å": 0, "conduction_spin_splitting_meV": 0, "conduction_spin_splitting_coefficient_α_eV_Å": 0}, "ground_state": {"method": "r²SCAN", "program": "dft", "energy_above_hull_meV_per_atom": 5, "magnetic_order": "none"}, "notes_on_the_results": {"notes": ["Without the coupling, neither edge is a threefold level that lies clear of the other bands, so no split-off energy is given."]}, "run_times": {"this_property": ["r²SCAN+SOC single point with band energies (36 atoms, 24 k-points, with a search for the band edges over many further k-points): 9.1 min on 16 vCPUs (AMD EPYC)."]}}